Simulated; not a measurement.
{"formula": "MgCdSi2P4", "space_group": "I-4", "property": "point defect", "of": {"defect": "P vacancy"}, "method": {"name": "DD-RSH-CAM supercell at one k-point, with the atoms held where r²SCAN left them after a search in PBEsol, and corrected for its size", "program": "VASP 6.6.1, with our DFT code for the band gap and the permittivities, and pydefect 0.10.1 for the correction", "known_error": "Seven anion vacancies' levels were 0.2 eV from measured ones on average."}, "notes": ["Charges from +3 to −3 were calculated, in a supercell of 48 atoms whose images lie 10.4 Å apart. There, at one mean-value k-point, away from Γ, VASP relaxed 19 defect structures with PBEsol, and then, with r²SCAN, the best at each charge that the defect held. A relaxation stops, often at its first step in the second functional, once it is predicted to gain under 4 meV more in the first or 8 meV in the second, and that gain is counted. One that runs out of steps may have up to 50 meV left. The size correction (after Kumagai and Oba) uses a static permittivity of 10.9 to 11.1 by axis.", "The remaining notes are on the crystal's structure and ground state.", "The gap in r²SCAN is typically 20 to 30% too narrow, by our tests."], "caution": "Some of these results are doubtful; see the notes after them.", "values": {"host_band_gap_eV": 2.21, "stable_charges": [3, 2, 1, 0, -1], "transition_levels": [{"charges": "+3/+2", "above_valence_band_eV": 0.4, "below_conduction_band_eV": 1.8}, {"charges": "+2/+1", "above_valence_band_eV": 0.41, "below_conduction_band_eV": 1.8}, {"charges": "+1/0", "above_valence_band_eV": 1.09, "below_conduction_band_eV": 1.12}, {"charges": "0/-1", "above_valence_band_eV": 1.45, "below_conduction_band_eV": 0.76}]}, "structure": {"cell": {"a": 5.702, "c": 10.355}, "sites": [["Mg", "2a", 0, 0, 0], ["Cd", "2c", 0, 0.5, 0.25], ["Si", "2b", 0, 0, 0.5], ["Si", "2d", 0, 0.5, 0.75], ["P", "8g", 0.2056, 0.253, 0.6231]], "relaxed_in": "r²SCAN", "starting_structure": "a calculated one from the Open Quantum Materials Database"}, "ground_state": {"method": "r²SCAN", "program": "our DFT code", "energy_above_hull_meV_per_atom": 0, "magnetic_order": "none"}, "notes_on_the_results": {"notes": ["VASP then ran DD-RSH-CAM on six of the defect's structures and on the perfect cell, with the atoms held. Those are the states that were stable in r²SCAN or might become so, and the hybrid hasn't tested any other charge. The valence-band top is the perfect cell's highest level, moved by r²SCAN's step from its k-point to the true top, and the gap of 2.2 eV is DD-RSH-CAM's by our DFT code. DD-RSH-CAM's share of exact exchange falls from 100% at short range to 12% at long range, which is the inverse of the crystal's electronic permittivity, and is half way between at 0.4 Å.", "As the Fermi level rises through the gap, the defect's charge goes from +3 to +2, then +1, then 0, then −1. (+3/+2) lies 0.40 eV above the valence-band top and 1.80 eV below the conduction-band bottom. (+2/+1) lies 0.41 eV above the valence-band top and 1.80 eV below the conduction-band bottom. (+1/0) lies 1.09 eV above the valence-band top and 1.12 eV below the conduction-band bottom. (0/−1) lies 1.45 eV above the valence-band top and 0.76 eV below the conduction-band bottom.", "Counting from the valence-band top, the study from r²SCAN's energies, in HSE06's gap of 2.1 eV, has (+3/+2) at 0.29 eV; (+2/+1) at 0.34 eV; (+1/0) at 1.02 eV; (0/−1) at 1.45 eV. That puts (+3/+2) 1.82 eV, (+2/+1) 1.77 eV, (+1/0) 1.09 eV and (0/−1) 0.67 eV below HSE06's conduction-band bottom.", "At a charge of +3, its 2 nearest Si (at first 2.25 Å away) move about 0.6 Å outwards, its nearest Mg (at first 2.54 Å away) moves about 0.35 Å outwards, and its nearest Cd (at first 2.57 Å away) moves about 0.4 Å outwards. At a charge of +2, with one unpaired electron and 43% of the atoms' spin on one Si, its 2 nearest Si (at first 2.25 Å away) move by 0.1 to 0.5 Å outwards, its nearest Mg (at first 2.54 Å away) moves about 0.15 Å outwards, and its nearest Cd (at first 2.57 Å away) moves about 0.35 Å outwards. At a charge of +1, its 2 nearest Si (at first 2.25 Å away) move by up to 0.2 Å outwards and 0.1 Å inwards, its nearest Mg (at first 2.54 Å away) moves about 0.1 Å inwards, and its nearest Cd (at first 2.57 Å away) moves about 0.1 Å outwards. At a charge of 0, with one unpaired electron and 51% of the atoms' spin on two Si, its 2 nearest Si (at first 2.25 Å away) move about 0.1 Å inwards, its nearest Mg (at first 2.54 Å away) moves about 0.45 Å inwards, and its nearest Cd (at first 2.57 Å away) moves about 0.15 Å outwards. At a charge of −1, its 2 nearest Si (at first 2.25 Å away) move about 0.15 Å inwards, its nearest Mg (at first 2.54 Å away) moves about 0.75 Å inwards, and its nearest Cd (at first 2.57 Å away) moves by under 0.05 Å on average.", "The charge +2 is stable by only 0.01 eV, which is within this method's error, so it may not be stable at all."]}, "run_times": {"this_property": ["Our DFT code, r²SCAN DFPT permittivity and Born charges with their ground state (8 atoms, 5×5×5 k-mesh, further k-points of its own for the field's response): 16 s on 16 vCPUs (AMD EPYC).", "Our DFT code, RPA@r²SCAN dielectric matrix at one q-point with its ground state (8 atoms, 4 k-points, 702 empty bands, 150 eV screening cutoff): 11 s on 16 vCPUs (AMD EPYC).", "Our DFT code, DD-RSH-CAM single point (8 atoms, 4×4×4 k-mesh): 31 s on 16 vCPUs (AMD EPYC).", "Our DFT code, DD-RSH-CAM's screened stand-in single point with band energies (8 atoms, 4×4×4 k-mesh, bands at 2 k-points): 39 s on 16 vCPUs (AMD EPYC).", "Our DFT code, r²SCAN single point (8 atoms, 4×4×4 k-mesh): 4 s on 4 vCPUs (AMD EPYC 9R05).", "Our DFT code, HSE06 single point with band energies (8 atoms, 4×4×4 k-mesh, bands at 2 k-points): 31 s on 16 vCPUs (AMD EPYC).", "Our DFT code, r²SCAN single point with band energies (8 atoms, 5×5×5 k-mesh, bands at 4 k-points): 8 s on 4 vCPUs (Intel Xeon 6975P-C).", "Our DFT code, r²SCAN DFPT Γ-point phonons, permittivity and Born charges with their ground state (8 atoms, 5×5×5 k-mesh, further k-points of its own for the field's response): 2.2 min on 4 vCPUs (Intel Xeon Platinum 8488C).", "pydefect, finite-size charge corrections, 27 runs: 2 to 3 s each on 4 vCPUs, summing to 58 s.", "Its runs, timed or not, include those on the perfect crystal, and the semilocal search for the defect's structures."]}}